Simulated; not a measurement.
{"formula": "CaYIO6", "space_group": "P-31c", "property": "electric field gradients and quadrupole couplings", "method": {"name": "r²SCAN", "program": "dft", "known_error": "In our tests on 74 crystals, 83 quadrupole couplings of various elements lay typically 10% from the measured ones, and within 25% four times in five, though small ones can be far off."}, "notes": ["The gradients are for atoms at rest. Vzz is the tensor's principal value of largest size. A coupling is the size of eQVzz/h, for the isotope's tabulated quadrupole moment Q (Stone, IAEA, INDC(NDS)-0833, 2021).", "Spin–orbit coupling is left out, which can move the gradients at and beside I. In our tests it moved some heavy elements' by next to nothing, and Bi's in Bi₂Se₃ by over half.", "The remaining notes are on the crystal's structure and ground state.", "The gap in r²SCAN is typically 20 to 30% too narrow, by our tests."], "structure": {"cell": {"a": 5.562, "c": 9.432}, "sites": [["Ca", "2b", 0, 0, 0], ["Y", "2c", "1/3", "2/3", 0.25], ["I", "2d", "2/3", "1/3", 0.25], ["O", "12i", 0.0512, 0.3887, 0.6377]], "relaxed_in": "r²SCAN", "starting_structure": "a calculated one from the Alexandria database"}, "values": {"sites": {"Ca": {"Vzz_1e21_V_per_m2": 0.81, "asymmetry": 0.0, "isotope": "43Ca", "quadrupole_coupling_size_MHz": 0.802, "highest_NQR_line_MHz": 0.172}, "Y": {"Vzz_1e21_V_per_m2": 11.7, "asymmetry": 0.0}, "I": {"Vzz_1e21_V_per_m2": 1.1, "asymmetry": 0.0, "Vzz_axis": "along c", "isotope": "127I", "quadrupole_coupling_size_MHz": 18.3, "highest_NQR_line_MHz": 5.49}, "O": {"Vzz_1e21_V_per_m2": 14.0, "asymmetry": 0.15, "isotope": "17O", "quadrupole_coupling_size_MHz": 8.68, "highest_NQR_line_MHz": 2.59}}}, "ground_state": {"method": "r²SCAN", "program": "dft", "energy_above_hull_meV_per_atom": 41, "magnetic_order": "none"}, "notes_on_the_results": {"notes": ["By Löwdin's projections, I's p orbital along the axis of Vzz holds 0.82 electrons, and the two across it 0.82 each on average. These counts move charge from anions to cations, so they compare only between sites with like neighbours, and to about 0.03 electron. In our tests an imbalance of under 0.2 electron followed the gradient poorly."]}, "run_times": {"this_property": ["r²SCAN single point with electric field gradients (18 atoms, 196 k-points): 17 s on 4 vCPUs (Intel Xeon).", "r²SCAN single point (18 atoms, 196 k-points): 34 s on 4 vCPUs (Intel Xeon).", "Together these used 3.4 vCPU-minutes."]}}